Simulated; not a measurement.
{"formula": "Pb4HgSe5", "space_group": "I4/mmm", "property": "optical response and colour of a metal", "method": {"name": "r²SCAN+rVV10", "program": "dft", "known_error": "In our tests on 21 metals, its reflectance near 633 nm missed the measured one by 4 percentage points in the median, but by 19 to 28 in copper, TiN and AuAl₂, and in an earlier test by 38 in VN."}, "notes": ["The spectrum is that of independent particles, without local fields or spin–orbit coupling. The free electrons' damping isn't calculated, but taken as 0.1 eV. The transitions between bands are smeared by 0.1 eV, and their lifetimes, which would smooth peaks and dips, are left out.", "A reflectance is a flat surface's at normal incidence, and the colour is that of its mirror reflection in daylight. They and ε are means over polarisations. The film is free-standing and has that mean ε, and the sunlight is AM1.5G. The sphere is far smaller than the wavelength, and a value for a range is a mean over photon energy."], "caution": "Some of these results are doubtful; see the notes after them.", "structure": {"cell": {"a": 4.316, "c": 30.023}, "sites": [["Pb", "4e", 0, 0, 0.1993], ["Pb", "4e", 0, 0, 0.4038], ["Hg", "2a", 0, 0, 0], ["Se", "2b", 0, 0, 0.5], ["Se", "4e", 0, 0, 0.0929], ["Se", "4e", 0, 0, 0.2988]], "relaxed_in": "r²SCAN+rVV10", "starting_structure": "a calculated one from the Alexandria database"}, "values": {"unscreened_plasma_energy_of_free_electrons_eV": null, "polarisation_of_plasmon_and_onset": "none, as they are those of the mean ε", "lowest_plasmon_eV": null, "interband_onset_eV": 1.0, "reflectance_percent": {"450 nm": 58, "550 nm": 51, "633 nm": 51, "650 nm": 52}, "permittivity_at_633_nm": {"ε1": 19, "ε2": 20}, "interband_ε2": {"0.5 eV": 0.3, "0.75 eV": 0.12, "1 eV": 1.0, "1.25 eV": 3.4, "1.5 eV": 7.3, "2 eV": 20, "3 eV": 28, "5 eV": 4.5}, "colour_CIELAB": {"L*": 77, "a*": 1, "b*": -6, "C*": 6}, "sunlight_absorbed_by_an_opaque_piece_percent": 50, "daylight_through_a_10_nm_film_percent": 18, "width_of_hyperbolic_range_eV": 0.0, "absorption_of_a_small_sphere_in_water_um2_per_um3": {"400 to 700 nm": 6.8, "700 to 1350 nm": 0.86}, "mean_interband_ε2_from_800_to_2500_nm": 2.2}, "ground_state": {"method": "r²SCAN+rVV10", "program": "dft", "energy_above_hull_meV_per_atom": 44, "magnetic_order": "none"}, "notes_on_the_results": {"notes": ["In this method it is a semimetal, whose few free carriers depend on how the Fermi level is smeared. Their plasma energy comes out about 0.7 eV (0.6 across c and 0.9 along c), which is too rough to count as a value, and the plasmon gets none either.", "Up to 8 eV, the mean ε₂ of the transitions between bands has a local peak of 32 at 2.8 eV. It first reaches 1 at 1.00 eV.", "At 633 nm, depending on the polarisation, it reflects 49% across c and 55% along c, a contrast of 6 points.", "The absorption of a small sphere of it in water has no strong, clear peak between 0.5 and 5 eV, but rises to 115 μm² per μm³ by 5 eV. The sphere's plasmon needs ε₁ near −3.5 and a small ε₂.", "From 7.16 eV to 7.42 eV, ε₁ is negative for one polarisation and positive for another, and that is the widest of several such stretches. But to count as hyperbolic it has to be larger in size than ε₂ in both, and no such range is 0.05 eV wide. Within that stretch it comes nearest at 7.29 eV, where ε is 0.24 + 3.1i across c and −0.26 + 3.3i along c."]}, "run_times": {"this_property": ["r²SCAN+rVV10 single point with independent-particle optics (10 atoms, 200 k-points, 156 bands, k·p interpolation between the k-points): 2.2 min on 4 vCPUs (Intel Xeon)."]}}